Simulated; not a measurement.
{"formula": "As2S3", "space_group": "C2/m", "property": "Bader charges", "method": {"name": "r²SCAN+rVV10, with Bader's analysis of the density", "program": "our DFT code", "known_error": "In our tests on over 100 crystals, our DFT code's and VASP's mean charges of an element differed by 0.01 e in the median, and by about 0.3 e at most, in perchlorates, where our DFT code's match a calculation with all the electrons."}, "notes": ["Sites are numbered by element in the order of the structure's list, and are given only where an element's atoms differ by 0.05 e or more.", "A Bader charge is not an oxidation state: in a salt it's usually smaller, and in an alloy it also counts how the atoms share the space.", "Our own script averages the atoms' charges, and gives any maximum of the density on a bond between two like atoms of a non-metal or metalloid to those atoms."], "caution": "The crystal's structure or ground state is in some doubt; see the notes after the results.", "structure": {"cell": {"a": 13.394, "b": 3.557, "c": 9.2, "beta": 95.42}, "sites": [["As", "4i", 0.1124, 0, 0.4292], ["As", "4i", 0.2965, 0, 0.8665], ["S", "4i", 0.139, 0, 0.9547], ["S", "4i", 0.2621, 0, 0.3308], ["S", "4i", 0.468, 0, 0.7059]], "relaxed_in": "r²SCAN+rVV10", "starting_structure": "a calculated one from the Open Quantum Materials Database"}, "values": {"mean_charges_e": {"As": 0.88, "S": -0.59}, "charges_of_unlike_sites_e": {"As1": 0.83, "As2": 0.94, "S1": -0.58, "S2": -0.62, "S3": -0.57}, "mean_basin_volumes_Å3": {"As": 16.9, "S": 25.1}}, "ground_state": {"method": "r²SCAN+rVV10", "program": "our DFT code", "energy_above_hull_meV_per_atom": 61, "magnetic_order": "none"}, "notes_on_the_results": {"notes": ["The remaining notes are on the crystal's structure and ground state.", "The crystal lies 61 meV per atom above another structure of this formula, a measured one (COD 9008211) in space group P2_1/c, whose strongest bonds, judged by their lengths, form layers.", "At its size, the gap in r²SCAN+rVV10 is typically 20 to 40% too narrow, by our tests, and can be under half the real one."]}, "run_times": {"this_property": ["Our DFT code, r²SCAN+rVV10 single point with Bader charges (10 atoms, 180 k-points): 11 s on 16 vCPUs (AMD EPYC)."]}}